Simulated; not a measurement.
{"material": "amorphous Er₂Hf₂O₇ on GaN", "family": "amorphous insulators on GaN and silicon carbide", "design": {"channel": "GaN", "host": "Hf", "guest": "Er", "share": 0.5, "nitrogen": 0}, "what": "one periodic stack of amorphous Er₂Hf₂O₇ and GaN(0001), with two interfaces", "formula": "Er18Ga120Hf18H18N120O72", "method": "Quenched from the melt with the learned potential PET-MAD, and partly relaxed in r²SCAN (our DFT code) with the channel's inner planes held. The barriers use this stack's line-up, HSE06 edges for the channel, and dielectric-dependent PBE0 edges for the vibrating glass. The channel is two mirrored halves, whose backs are capped with hydrogen and face each other across a gap.", "check_against_measurements": {"summary": "Barriers for holes were compared with 18 photoemission values from three groups, mostly of simple oxides on GaN. A change of insulator within one group's values was 0.63 eV off, against 1.03 eV for predicting no change, but among the metal oxides alone it was hardly better than predicting no change. Barriers for electrons failed the same check (1.6 eV off, no better than no change), and oxynitrides, the interface's own dipole and the other properties are unchecked.", "properties": {"barrier for holes": {"bar": "missed, with an error in a change of 0.63 eV, where 0.5 was allowed and predicting no change gives 1.03", "least_change_taken_as_resolved": "0.65 eV"}}, "failed": {"barrier for electrons": "an error in a change of 1.63 eV, against a bar of 0.50 and 1.60 for predicting no change"}}, "caveats": ["The learned potential treated Er as Y. DFT has Er with its 4f shell in the core, so the edges leave out any 4f levels.", "The hybrid's gaps of these glasses can miss those of real films by about 2 eV either way. Silica's is 9.9 eV against a measured 8.9 (Afanas'ev and Stesmans, 2000), and MgO's barriers on GaN are 2.3 eV for holes and 0.1 for electrons, against a measured 1.2 and 2.8 (Supardan and colleagues, 2019)."], "caution": "Some of these results are doubtful; see the notes after them.", "against_photoemission": "This very pair wasn't compared. In the check's HfO₂ on GaN, the barrier for holes is 0.31 eV above the median of 2 series of measurements (whose values span 1.3 eV). This design may miss by another amount.", "quench_ps": 13.8, "barriers_ev": {"electrons": 1.88, "holes": 1.012}, "r2scan_gap_at_one_k_point_ev": 2.145, "largest_force_left_ev_angstrom": 0.029, "structure_from_learned_potential": {"lattice_angstrom": [[9.567, 5.524, 0.0], [-9.567, 5.524, 0.0], [0.0, 0.0, 44.73]], "sites_fractional": [["Ga", 0.0063, 0.4961, 0.6264], ["Ga", 0.1719, 0.834, 0.6293], ["Ga", 0.9979, 0.9966, 0.6296], ["Ga", 0.1619, 0.3242, 0.6251], ["Ga", 0.337, 0.6681, 0.6257], ["Ga", 0.3335, 0.1644, 0.6287], ["Ga", 0.5017, 0.5, 0.618], ["Ga", 0.6684, 0.8308, 0.6304], ["Ga", 0.5064, 0.0029, 0.6287], ["Ga", 0.6703, 0.3338, 0.6288], ["Ga", 0.8395, 0.6666, 0.626], ["Ga", 0.8332, 0.1667, 0.6257], ["N", 0.1703, 0.6684, 0.6126], ["N", 0.3379, 0.0004, 0.6141], ["N", 0.1658, 0.1601, 0.6131], ["N", 0.3313, 0.4958, 0.6123], ["N", 0.5057, 0.8347, 0.6136], ["N", 0.5012, 0.3318, 0.613], ["N", 0.6703, 0.6665, 0.6123], ["N", 0.8325, 0.9967, 0.6138], ["N", 0.6675, 0.1683, 0.6126], ["N", 0.8372, 0.4977, 0.6132], ["N", 0.0063, 0.8365, 0.6134], ["N", 0.0005, 0.3298, 0.611], ["Ga", 0.1666, 0.6676, 0.5692], ["Ga", 0.3338, 0.9994, 0.5701], ["Ga", 0.1661, 0.1646, 0.5695], ["Ga", 0.331, 0.4995, 0.5678], ["Ga", 0.5018, 0.8346, 0.5698], ["Ga", 0.5001, 0.3304, 0.5685], ["Ga", 0.6695, 0.6696, 0.5682], ["Ga", 0.8336, 0.9993, 0.5699], ["Ga", 0.6664, 0.1665, 0.5693], ["Ga", 0.8337, 0.4991, 0.5695], ["Ga", 0.0022, 0.8351, 0.5697], ["Ga", 0.9994, 0.3329, 0.5682], ["N", 0.0, 0.5, 0.5549], ["N", 0.1667, 0.8333, 0.5549], ["N", 0.0, 0.0, 0.5549], ["N", 0.1667, 0.3333, 0.5549], ["N", 0.3333, 0.6667, 0.5549], ["N", 0.3333, 0.1667, 0.5549], ["N", 0.5, 0.5, 0.5549], ["N", 0.6667, 0.8333, 0.5549], ["N", 0.5, 0.0, 0.5549], ["N", 0.6667, 0.3333, 0.5549], ["N", 0.8333, 0.6667, 0.5549], ["N", 0.8333, 0.1667, 0.5549], ["Ga", 0.0, 0.5, 0.5111], ["Ga", 0.1667, 0.8333, 0.5111], ["Ga", 0.0, 0.0, 0.5111], ["Ga", 0.1667, 0.3333, 0.5111], ["Ga", 0.3333, 0.6667, 0.5111], ["Ga", 0.3333, 0.1667, 0.5111], ["Ga", 0.5, 0.5, 0.5111], ["Ga", 0.6667, 0.8333, 0.5111], ["Ga", 0.5, 0.0, 0.5111], ["Ga", 0.6667, 0.3333, 0.5111], ["Ga", 0.8333, 0.6667, 0.5111], ["Ga", 0.8333, 0.1667, 0.5111], ["N", 0.1667, 0.6667, 0.4968], ["N", 0.3333, 1.0, 0.4968], ["N", 0.1667, 0.1667, 0.4968], ["N", 0.3333, 0.5, 0.4968], ["N", 0.5, 0.8333, 0.4968], ["N", 0.5, 0.3333, 0.4968], ["N", 0.6667, 0.6667, 0.4968], ["N", 0.8333, 1.0, 0.4968], ["N", 0.6667, 0.1667, 0.4968], ["N", 0.8333, 0.5, 0.4968], ["N", 0.0, 0.8333, 0.4968], ["N", 1.0, 0.3333, 0.4968], ["Ga", 0.1667, 0.6667, 0.4531], ["Ga", 0.3333, 1.0, 0.4531], ["Ga", 0.1667, 0.1667, 0.4531], ["Ga", 0.3333, 0.5, 0.4531], ["Ga", 0.5, 0.8333, 0.4531], ["Ga", 0.5, 0.3333, 0.4531], ["Ga", 0.6667, 0.6667, 0.4531], ["Ga", 0.8333, 1.0, 0.4531], ["Ga", 0.6667, 0.1667, 0.4531], ["Ga", 0.8333, 0.5, 0.4531], ["Ga", 0.0, 0.8333, 0.4531], ["Ga", 1.0, 0.3333, 0.4531], ["N", 0.0, 0.5, 0.4388], ["N", 0.1667, 0.8333, 0.4388], ["N", 0.0, 0.0, 0.4388], ["N", 0.1667, 0.3333, 0.4388], ["N", 0.3333, 0.6667, 0.4388], ["N", 0.3333, 0.1667, 0.4388], ["N", 0.5, 0.5, 0.4388], ["N", 0.6667, 0.8333, 0.4388], ["N", 0.5, 0.0, 0.4388], ["N", 0.6667, 0.3333, 0.4388], ["N", 0.8333, 0.6667, 0.4388], ["N", 0.8333, 0.1667, 0.4388], ["Ga", 0.0, 0.5, 0.395], ["Ga", 0.1667, 0.8333, 0.395], ["Ga", 0.0, 0.0, 0.395], ["Ga", 0.1667, 0.3333, 0.395], ["Ga", 0.3333, 0.6667, 0.395], ["Ga", 0.3333, 0.1667, 0.395], ["Ga", 0.5, 0.5, 0.395], ["Ga", 0.6667, 0.8333, 0.395], ["Ga", 0.5, 0.0, 0.395], ["Ga", 0.6667, 0.3333, 0.395], ["Ga", 0.8333, 0.6667, 0.395], ["Ga", 0.8333, 0.1667, 0.395], ["N", 0.1667, 0.6667, 0.3807], ["N", 0.3333, 1.0, 0.3807], ["N", 0.1667, 0.1667, 0.3807], ["N", 0.3333, 0.5, 0.3807], ["N", 0.5, 0.8333, 0.3807], ["N", 0.5, 0.3333, 0.3807], ["N", 0.6667, 0.6667, 0.3807], ["N", 0.8333, 1.0, 0.3807], ["N", 0.6667, 0.1667, 0.3807], ["N", 0.8333, 0.5, 0.3807], ["N", 0.0, 0.8333, 0.3807], ["N", 1.0, 0.3333, 0.3807], ["H", 0.3333, 1.0, 0.3579], ["H", 0.1667, 0.1667, 0.3579], ["H", 0.3333, 0.5, 0.3579], ["H", 0.5, 0.8333, 0.3579], ["H", 0.6667, 0.6667, 0.3579], ["H", 0.6667, 0.1667, 0.3579], ["H", 0.8333, 0.5, 0.3579], ["H", 0.0, 0.8333, 0.3579], ["H", 1.0, 0.3333, 0.3579], ["Ga", 0.9953, 0.5046, 0.0003], ["Ga", 0.1694, 0.8372, 0.0007], ["Ga", 0.9935, 0.9961, 0.0001], ["Ga", 0.1633, 0.3358, 0.9998], ["Ga", 0.327, 0.6665, 0.9995], ["Ga", 0.3284, 0.1623, 0.9977], ["Ga", 0.495, 0.5034, 0.9991], ["Ga", 0.6611, 0.8334, 0.9996], ["Ga", 0.5038, 0.0043, 0.9998], ["Ga", 0.6654, 0.3361, 0.0001], ["Ga", 0.827, 0.6681, 0.9995], ["Ga", 0.8331, 0.1662, 0.0041], ["N", 0.1638, 0.6685, 0.0146], ["N", 0.3348, 0.0016, 0.0142], ["N", 0.1623, 0.1657, 0.013], ["N", 0.329, 0.5008, 0.0142], ["N", 0.4953, 0.8328, 0.0139], ["N", 0.4954, 0.3343, 0.0128], ["N", 0.6625, 0.6672, 0.0141], ["N", 0.8281, 0.995, 0.0156], ["N", 0.6667, 0.171, 0.0153], ["N", 0.8293, 0.5037, 0.0143], ["N", 0.9985, 0.8323, 0.0137], ["N", 0.9991, 0.3395, 0.0149], ["Ga", 0.1667, 0.6669, 0.0581], ["Ga", 0.3339, 0.0007, 0.0578], ["Ga", 0.1666, 0.1666, 0.0573], ["Ga", 0.333, 0.5002, 0.0578], ["Ga", 0.4995, 0.8332, 0.0577], ["Ga", 0.4991, 0.3334, 0.0571], ["Ga", 0.6662, 0.6666, 0.0578], ["Ga", 0.8326, 0.9983, 0.0587], ["Ga", 0.6661, 0.1672, 0.0586], ["Ga", 0.8328, 0.5005, 0.058], ["Ga", 0.9998, 0.833, 0.0578], ["Ga", 0.0008, 0.335, 0.0584], ["N", 0.0, 0.5, 0.0724], ["N", 0.1667, 0.8333, 0.0724], ["N", 0.0, 0.0, 0.0724], ["N", 0.1667, 0.3333, 0.0724], ["N", 0.3333, 0.6667, 0.0724], ["N", 0.3333, 0.1667, 0.0724], ["N", 0.5, 0.5, 0.0724], ["N", 0.6667, 0.8333, 0.0724], ["N", 0.5, 0.0, 0.0724], ["N", 0.6667, 0.3333, 0.0724], ["N", 0.8333, 0.6667, 0.0724], ["N", 0.8333, 0.1667, 0.0724], ["Ga", 0.0, 0.5, 0.1161], ["Ga", 0.1667, 0.8333, 0.1161], ["Ga", 0.0, 0.0, 0.1161], ["Ga", 0.1667, 0.3333, 0.1161], ["Ga", 0.3333, 0.6667, 0.1161], ["Ga", 0.3333, 0.1667, 0.1161], ["Ga", 0.5, 0.5, 0.1161], ["Ga", 0.6667, 0.8333, 0.1161], ["Ga", 0.5, 0.0, 0.1161], ["Ga", 0.6667, 0.3333, 0.1161], ["Ga", 0.8333, 0.6667, 0.1161], ["Ga", 0.8333, 0.1667, 0.1161], ["N", 0.1667, 0.6667, 0.1304], ["N", 0.3333, 1.0, 0.1304], ["N", 0.1667, 0.1667, 0.1304], ["N", 0.3333, 0.5, 0.1304], ["N", 0.5, 0.8333, 0.1304], ["N", 0.5, 0.3333, 0.1304], ["N", 0.6667, 0.6667, 0.1304], ["N", 0.8333, 1.0, 0.1304], ["N", 0.6667, 0.1667, 0.1304], ["N", 0.8333, 0.5, 0.1304], ["N", 0.0, 0.8333, 0.1304], ["N", 1.0, 0.3333, 0.1304], ["Ga", 0.1667, 0.6667, 0.1742], ["Ga", 0.3333, 1.0, 0.1742], ["Ga", 0.1667, 0.1667, 0.1742], ["Ga", 0.3333, 0.5, 0.1742], ["Ga", 0.5, 0.8333, 0.1742], ["Ga", 0.5, 0.3333, 0.1742], ["Ga", 0.6667, 0.6667, 0.1742], ["Ga", 0.8333, 1.0, 0.1742], ["Ga", 0.6667, 0.1667, 0.1742], ["Ga", 0.8333, 0.5, 0.1742], ["Ga", 0.0, 0.8333, 0.1742], ["Ga", 1.0, 0.3333, 0.1742], ["N", 0.0, 0.5, 0.1885], ["N", 0.1667, 0.8333, 0.1885], ["N", 0.0, 0.0, 0.1885], ["N", 0.1667, 0.3333, 0.1885], ["N", 0.3333, 0.6667, 0.1885], ["N", 0.3333, 0.1667, 0.1885], ["N", 0.5, 0.5, 0.1885], ["N", 0.6667, 0.8333, 0.1885], ["N", 0.5, 0.0, 0.1885], ["N", 0.6667, 0.3333, 0.1885], ["N", 0.8333, 0.6667, 0.1885], ["N", 0.8333, 0.1667, 0.1885], ["Ga", 0.0, 0.5, 0.2323], ["Ga", 0.1667, 0.8333, 0.2323], ["Ga", 0.0, 0.0, 0.2323], ["Ga", 0.1667, 0.3333, 0.2323], ["Ga", 0.3333, 0.6667, 0.2323], ["Ga", 0.3333, 0.1667, 0.2323], ["Ga", 0.5, 0.5, 0.2323], ["Ga", 0.6667, 0.8333, 0.2323], ["Ga", 0.5, 0.0, 0.2323], ["Ga", 0.6667, 0.3333, 0.2323], ["Ga", 0.8333, 0.6667, 0.2323], ["Ga", 0.8333, 0.1667, 0.2323], ["N", 0.1667, 0.6667, 0.2466], ["N", 0.3333, 1.0, 0.2466], ["N", 0.1667, 0.1667, 0.2466], ["N", 0.3333, 0.5, 0.2466], ["N", 0.5, 0.8333, 0.2466], ["N", 0.5, 0.3333, 0.2466], ["N", 0.6667, 0.6667, 0.2466], ["N", 0.8333, 1.0, 0.2466], ["N", 0.6667, 0.1667, 0.2466], ["N", 0.8333, 0.5, 0.2466], ["N", 0.0, 0.8333, 0.2466], ["N", 1.0, 0.3333, 0.2466], ["H", 0.3333, 1.0, 0.2694], ["H", 0.1667, 0.1667, 0.2694], ["H", 0.3333, 0.5, 0.2694], ["H", 0.5, 0.8333, 0.2694], ["H", 0.6667, 0.6667, 0.2694], ["H", 0.6667, 0.1667, 0.2694], ["H", 0.8333, 0.5, 0.2694], ["H", 0.0, 0.8333, 0.2694], ["H", 1.0, 0.3333, 0.2694], ["O", 0.8328, 0.5892, 0.7899], ["O", 0.235, 0.9282, 0.8886], ["Hf", 0.2145, 0.4905, 0.6907], ["O", 0.0767, 0.6414, 0.9031], ["Hf", 0.711, 0.4818, 0.7532], ["O", 0.1335, 0.1752, 0.9027], ["O", 0.3343, 0.1514, 0.957], ["O", 0.187, 0.8344, 0.6711], ["O", 0.5979, 0.288, 0.7295], ["O", 0.9077, 0.5186, 0.7367], ["O", 0.3124, 0.5097, 0.9045], ["Hf", 0.9767, 0.1654, 0.6935], ["O", 0.3424, 0.2674, 0.7864], ["O", 0.632, 0.3823, 0.8438], ["Hf", 0.1004, 0.9977, 0.8796], ["Hf", 0.0709, 0.4945, 0.7544], ["O", 0.0711, 0.1093, 0.7266], ["Hf", 0.793, 0.829, 0.9281], ["O", 0.621, 0.3309, 0.7861], ["Er", 0.1637, 0.4941, 0.8219], ["O", 0.3435, 0.4419, 0.7127], ["O", 0.986, 0.5573, 0.8418], ["Er", 0.0206, 0.7729, 0.7691], ["O", 0.9576, 0.4068, 0.7911], ["O", 0.5357, 0.1578, 0.9047], ["O", 0.3337, 0.1783, 0.6693], ["Er", 0.9989, 0.6336, 0.6935], ["O", 0.568, 0.5367, 0.7663], ["O", 0.785, 0.2391, 0.8372], ["Er", 0.1221, 0.4896, 0.9281], ["O", 0.1614, 0.6869, 0.7754], ["Er", 0.4917, 0.7349, 0.8583], ["Hf", 0.4829, 0.2085, 0.8651], ["Er", 0.4886, 0.3603, 0.6969], ["O", 0.9908, 0.0457, 0.8488], ["O", 0.9617, 0.9166, 0.7868], ["Er", 0.6195, 0.0407, 0.8161], ["O", 0.8318, 0.6885, 0.9569], ["Hf", 0.0062, 0.7094, 0.9373], ["O", 0.4575, 0.8102, 0.8011], ["Hf", 0.8958, 0.033, 0.7588], ["O", 0.0412, 0.4956, 0.6663], ["Hf", 0.7944, 0.7665, 0.6986], ["O", 0.2332, 0.473, 0.7733], ["O", 0.9946, 0.5394, 0.959], ["Er", 0.3713, 0.9376, 0.9264], ["O", 0.3435, 0.9683, 0.7275], ["O", 0.6534, 0.3283, 0.6694], ["O", 0.6741, 0.3428, 0.9585], ["Hf", 0.8152, 0.4209, 0.8195], ["Er", 0.5796, 0.7432, 0.7698], ["Er", 0.5209, 0.4584, 0.8125], ["O", 0.9863, 0.0018, 0.6719], ["O", 0.4479, 0.3524, 0.891], ["Er", 0.1612, 0.0817, 0.8096], ["O", 0.8225, 0.1136, 0.7249], ["O", 0.2725, 0.6943, 0.848], ["O", 0.5347, 0.0213, 0.9593], ["Hf", 0.4679, 0.667, 0.9316], ["O", 0.4593, 0.0628, 0.8382], ["O", 0.4848, 0.5119, 0.9576], ["Er", 0.3758, 0.8307, 0.6969], ["O", 0.9643, 0.9827, 0.9587], ["O", 0.6425, 0.8085, 0.958], ["O", 0.748, 0.9621, 0.7898], ["Hf", 0.1306, 0.7358, 0.8624], ["O", 0.9331, 0.2848, 0.9119], ["Er", 0.8894, 0.1597, 0.8678], ["O", 0.0636, 0.86, 0.8424], ["O", 0.4414, 0.8035, 0.9049], ["O", 0.1759, 0.8419, 0.9582], ["Hf", 0.2277, 0.305, 0.7507], ["Er", 0.8192, 0.8623, 0.8266], ["O", 0.678, 0.7982, 0.67], ["O", 0.3507, 0.656, 0.6664], ["O", 0.6862, 0.5673, 0.7126], ["Er", 0.1908, 0.0147, 0.7025], ["O", 0.0739, 0.3498, 0.7235], ["Er", 0.713, 0.1965, 0.9357], ["O", 0.2518, 0.979, 0.7806], ["O", 0.997, 0.8088, 0.7205], ["O", 0.2772, 0.1704, 0.8538], ["O", 0.3111, 0.6568, 0.958], ["O", 0.8656, 0.6828, 0.6661], ["Hf", 0.9967, 0.1578, 0.9375], ["O", 0.6293, 0.7091, 0.9016], ["O", 0.527, 0.0069, 0.67], ["O", 0.5319, 0.0553, 0.7723], ["Hf", 0.2744, 0.3528, 0.8756], ["O", 0.6893, 0.94, 0.8505], ["O", 0.6174, 0.6839, 0.8203], ["Hf", 0.4408, 0.1683, 0.7631], ["O", 0.0973, 0.3369, 0.8561], ["O", 0.8445, 0.0108, 0.9085], ["Er", 0.6778, 0.177, 0.698], ["O", 0.8445, 0.1552, 0.9638], ["O", 0.4521, 0.7931, 0.7396], ["Er", 0.4891, 0.3338, 0.937], ["O", 0.3359, 0.2121, 0.7305], ["O", 0.0681, 0.1877, 0.7806], ["O", 0.1393, 0.3096, 0.6663], ["O", 0.14, 0.3349, 0.9585], ["O", 0.3641, 0.4871, 0.8405], ["O", 0.9593, 0.8252, 0.9054], ["Hf", 0.3613, 0.8587, 0.7694], ["O", 0.8354, 0.1785, 0.6668], ["O", 0.7703, 0.8413, 0.7382], ["O", 0.1815, 0.6261, 0.7162]]}, "structure_after_r2scan": {"lattice_angstrom": [[9.567, 5.524, 0.0], [-9.567, 5.524, 0.0], [0.0, 0.0, 44.73]], "sites_fractional": [["Ga", 0.0059, 0.4963, 0.6274], ["Ga", 0.1722, 0.834, 0.6301], ["Ga", 0.9986, 0.9971, 0.6298], ["Ga", 0.1618, 0.3245, 0.6254], ["Ga", 0.3372, 0.6684, 0.6266], ["Ga", 0.333, 0.1644, 0.6295], ["Ga", 0.5021, 0.5006, 0.6185], ["Ga", 0.6696, 0.8311, 0.6305], ["Ga", 0.506, 0.0018, 0.6296], ["Ga", 0.6693, 0.3329, 0.6295], ["Ga", 0.8401, 0.666, 0.6268], ["Ga", 0.8332, 0.167, 0.6262], ["N", 0.1705, 0.6685, 0.6131], ["N", 0.3381, 0.0004, 0.6146], ["N", 0.1664, 0.1608, 0.6132], ["N", 0.3314, 0.4964, 0.6127], ["N", 0.506, 0.8344, 0.614], ["N", 0.5008, 0.3316, 0.6134], ["N", 0.6715, 0.6668, 0.6127], ["N", 0.8333, 0.9976, 0.614], ["N", 0.6668, 0.1673, 0.613], ["N", 0.8368, 0.497, 0.6136], ["N", 0.0064, 0.8361, 0.6138], ["N", 0.0004, 0.3304, 0.6114], ["Ga", 0.1666, 0.6677, 0.5697], ["Ga", 0.3339, 0.9993, 0.5705], ["Ga", 0.1662, 0.1647, 0.5697], ["Ga", 0.3309, 0.4996, 0.5682], ["Ga", 0.5018, 0.8348, 0.5701], ["Ga", 0.5, 0.3303, 0.5689], ["Ga", 0.6699, 0.6697, 0.5686], ["Ga", 0.8337, 0.9997, 0.5701], ["Ga", 0.6662, 0.1663, 0.5697], ["Ga", 0.8337, 0.499, 0.5699], ["Ga", 0.0023, 0.8351, 0.5701], ["Ga", 0.9993, 0.3331, 0.5686], ["N", 0.0, 0.5, 0.5549], ["N", 0.1667, 0.8333, 0.5549], ["N", 0.0, 0.0, 0.5549], ["N", 0.1667, 0.3333, 0.5549], ["N", 0.3333, 0.6667, 0.5549], ["N", 0.3333, 0.1667, 0.5549], ["N", 0.5, 0.5, 0.5549], ["N", 0.6667, 0.8333, 0.5549], ["N", 0.5, 0.0, 0.5549], ["N", 0.6667, 0.3333, 0.5549], ["N", 0.8333, 0.6667, 0.5549], ["N", 0.8333, 0.1667, 0.5549], ["Ga", 0.0, 0.5, 0.5111], ["Ga", 0.1667, 0.8333, 0.5111], ["Ga", 0.0, 0.0, 0.5111], ["Ga", 0.1667, 0.3333, 0.5111], ["Ga", 0.3333, 0.6667, 0.5111], ["Ga", 0.3333, 0.1667, 0.5111], ["Ga", 0.5, 0.5, 0.5111], ["Ga", 0.6667, 0.8333, 0.5111], ["Ga", 0.5, 0.0, 0.5111], ["Ga", 0.6667, 0.3333, 0.5111], ["Ga", 0.8333, 0.6667, 0.5111], ["Ga", 0.8333, 0.1667, 0.5111], ["N", 0.1667, 0.6667, 0.4968], ["N", 0.3333, 1.0, 0.4968], ["N", 0.1667, 0.1667, 0.4968], ["N", 0.3333, 0.5, 0.4968], ["N", 0.5, 0.8333, 0.4968], ["N", 0.5, 0.3333, 0.4968], ["N", 0.6667, 0.6667, 0.4968], ["N", 0.8333, 1.0, 0.4968], ["N", 0.6667, 0.1667, 0.4968], ["N", 0.8333, 0.5, 0.4968], ["N", 0.0, 0.8333, 0.4968], ["N", 1.0, 0.3333, 0.4968], ["Ga", 0.1667, 0.6667, 0.4531], ["Ga", 0.3333, 1.0, 0.4531], ["Ga", 0.1667, 0.1667, 0.4531], ["Ga", 0.3333, 0.5, 0.4531], ["Ga", 0.5, 0.8333, 0.4531], ["Ga", 0.5, 0.3333, 0.4531], ["Ga", 0.6667, 0.6667, 0.4531], ["Ga", 0.8333, 1.0, 0.4531], ["Ga", 0.6667, 0.1667, 0.4531], ["Ga", 0.8333, 0.5, 0.4531], ["Ga", 0.0, 0.8333, 0.4531], ["Ga", 1.0, 0.3333, 0.4531], ["N", 0.0, 0.5, 0.4388], ["N", 0.1667, 0.8333, 0.4388], ["N", 0.0, 0.0, 0.4388], ["N", 0.1667, 0.3333, 0.4388], ["N", 0.3333, 0.6667, 0.4388], ["N", 0.3333, 0.1667, 0.4388], ["N", 0.5, 0.5, 0.4388], ["N", 0.6667, 0.8333, 0.4388], ["N", 0.5, 0.0, 0.4388], ["N", 0.6667, 0.3333, 0.4388], ["N", 0.8333, 0.6667, 0.4388], ["N", 0.8333, 0.1667, 0.4388], ["Ga", 0.0, 0.5, 0.395], ["Ga", 0.1667, 0.8333, 0.395], ["Ga", 0.0, 0.0, 0.395], ["Ga", 0.1667, 0.3333, 0.395], ["Ga", 0.3333, 0.6667, 0.395], ["Ga", 0.3333, 0.1667, 0.395], ["Ga", 0.5, 0.5, 0.395], ["Ga", 0.6667, 0.8333, 0.395], ["Ga", 0.5, 0.0, 0.395], ["Ga", 0.6667, 0.3333, 0.395], ["Ga", 0.8333, 0.6667, 0.395], ["Ga", 0.8333, 0.1667, 0.395], ["N", 0.1667, 0.6667, 0.3807], ["N", 0.3333, 1.0, 0.3807], ["N", 0.1667, 0.1667, 0.3807], ["N", 0.3333, 0.5, 0.3807], ["N", 0.5, 0.8333, 0.3807], ["N", 0.5, 0.3333, 0.3807], ["N", 0.6667, 0.6667, 0.3807], ["N", 0.8333, 1.0, 0.3807], ["N", 0.6667, 0.1667, 0.3807], ["N", 0.8333, 0.5, 0.3807], ["N", 0.0, 0.8333, 0.3807], ["N", 1.0, 0.3333, 0.3807], ["H", 0.3333, 1.0, 0.3579], ["H", 0.1667, 0.1667, 0.3579], ["H", 0.3333, 0.5, 0.3579], ["H", 0.5, 0.8333, 0.3579], ["H", 0.6667, 0.6667, 0.3579], ["H", 0.6667, 0.1667, 0.3579], ["H", 0.8333, 0.5, 0.3579], ["H", 0.0, 0.8333, 0.3579], ["H", 1.0, 0.3333, 0.3579], ["Ga", 0.9967, 0.5053, 0.0001], ["Ga", 0.1716, 0.8383, 0.0], ["Ga", 0.9942, 0.9969, 0.0], ["Ga", 0.1632, 0.3357, 0.9996], ["Ga", 0.3284, 0.6669, 0.9986], ["Ga", 0.3288, 0.1645, 0.9981], ["Ga", 0.4959, 0.5026, 0.9987], ["Ga", 0.6612, 0.8325, 0.9991], ["Ga", 0.5039, 0.0044, 0.999], ["Ga", 0.6663, 0.3357, 0.9999], ["Ga", 0.8288, 0.6685, 0.9992], ["Ga", 0.8332, 0.1662, 0.0035], ["N", 0.1656, 0.6693, 0.0142], ["N", 0.3359, 0.0027, 0.014], ["N", 0.1619, 0.1665, 0.0133], ["N", 0.33, 0.5014, 0.0137], ["N", 0.4961, 0.8332, 0.0134], ["N", 0.4973, 0.3352, 0.0131], ["N", 0.6637, 0.6671, 0.0138], ["N", 0.828, 0.9948, 0.0153], ["N", 0.6667, 0.1703, 0.015], ["N", 0.8303, 0.5038, 0.0141], ["N", 0.0005, 0.8332, 0.0135], ["N", 0.9991, 0.3395, 0.0148], ["Ga", 0.1671, 0.6671, 0.0578], ["Ga", 0.3341, 0.0007, 0.0576], ["Ga", 0.1663, 0.1668, 0.0573], ["Ga", 0.3331, 0.5004, 0.0575], ["Ga", 0.4994, 0.8333, 0.0573], ["Ga", 0.4995, 0.3337, 0.0571], ["Ga", 0.6662, 0.6666, 0.0575], ["Ga", 0.8324, 0.9983, 0.0584], ["Ga", 0.6659, 0.1671, 0.0583], ["Ga", 0.8329, 0.5005, 0.0578], ["Ga", 0.0002, 0.8331, 0.0576], ["Ga", 0.0007, 0.335, 0.0582], ["N", 0.0, 0.5, 0.0724], ["N", 0.1667, 0.8333, 0.0724], ["N", 0.0, 0.0, 0.0724], ["N", 0.1667, 0.3333, 0.0724], ["N", 0.3333, 0.6667, 0.0724], ["N", 0.3333, 0.1667, 0.0724], ["N", 0.5, 0.5, 0.0724], ["N", 0.6667, 0.8333, 0.0724], ["N", 0.5, 0.0, 0.0724], ["N", 0.6667, 0.3333, 0.0724], ["N", 0.8333, 0.6667, 0.0724], ["N", 0.8333, 0.1667, 0.0724], ["Ga", 0.0, 0.5, 0.1161], ["Ga", 0.1667, 0.8333, 0.1161], ["Ga", 0.0, 0.0, 0.1161], ["Ga", 0.1667, 0.3333, 0.1161], ["Ga", 0.3333, 0.6667, 0.1161], ["Ga", 0.3333, 0.1667, 0.1161], ["Ga", 0.5, 0.5, 0.1161], ["Ga", 0.6667, 0.8333, 0.1161], ["Ga", 0.5, 0.0, 0.1161], ["Ga", 0.6667, 0.3333, 0.1161], ["Ga", 0.8333, 0.6667, 0.1161], ["Ga", 0.8333, 0.1667, 0.1161], ["N", 0.1667, 0.6667, 0.1304], ["N", 0.3333, 1.0, 0.1304], ["N", 0.1667, 0.1667, 0.1304], ["N", 0.3333, 0.5, 0.1304], ["N", 0.5, 0.8333, 0.1304], ["N", 0.5, 0.3333, 0.1304], ["N", 0.6667, 0.6667, 0.1304], ["N", 0.8333, 1.0, 0.1304], ["N", 0.6667, 0.1667, 0.1304], ["N", 0.8333, 0.5, 0.1304], ["N", 0.0, 0.8333, 0.1304], ["N", 1.0, 0.3333, 0.1304], ["Ga", 0.1667, 0.6667, 0.1742], ["Ga", 0.3333, 1.0, 0.1742], ["Ga", 0.1667, 0.1667, 0.1742], ["Ga", 0.3333, 0.5, 0.1742], ["Ga", 0.5, 0.8333, 0.1742], ["Ga", 0.5, 0.3333, 0.1742], ["Ga", 0.6667, 0.6667, 0.1742], ["Ga", 0.8333, 1.0, 0.1742], ["Ga", 0.6667, 0.1667, 0.1742], ["Ga", 0.8333, 0.5, 0.1742], ["Ga", 0.0, 0.8333, 0.1742], ["Ga", 1.0, 0.3333, 0.1742], ["N", 0.0, 0.5, 0.1885], ["N", 0.1667, 0.8333, 0.1885], ["N", 0.0, 0.0, 0.1885], ["N", 0.1667, 0.3333, 0.1885], ["N", 0.3333, 0.6667, 0.1885], ["N", 0.3333, 0.1667, 0.1885], ["N", 0.5, 0.5, 0.1885], ["N", 0.6667, 0.8333, 0.1885], ["N", 0.5, 0.0, 0.1885], ["N", 0.6667, 0.3333, 0.1885], ["N", 0.8333, 0.6667, 0.1885], ["N", 0.8333, 0.1667, 0.1885], ["Ga", 0.0, 0.5, 0.2323], ["Ga", 0.1667, 0.8333, 0.2323], ["Ga", 0.0, 0.0, 0.2323], ["Ga", 0.1667, 0.3333, 0.2323], ["Ga", 0.3333, 0.6667, 0.2323], ["Ga", 0.3333, 0.1667, 0.2323], ["Ga", 0.5, 0.5, 0.2323], ["Ga", 0.6667, 0.8333, 0.2323], ["Ga", 0.5, 0.0, 0.2323], ["Ga", 0.6667, 0.3333, 0.2323], ["Ga", 0.8333, 0.6667, 0.2323], ["Ga", 0.8333, 0.1667, 0.2323], ["N", 0.1667, 0.6667, 0.2466], ["N", 0.3333, 1.0, 0.2466], ["N", 0.1667, 0.1667, 0.2466], ["N", 0.3333, 0.5, 0.2466], ["N", 0.5, 0.8333, 0.2466], ["N", 0.5, 0.3333, 0.2466], ["N", 0.6667, 0.6667, 0.2466], ["N", 0.8333, 1.0, 0.2466], ["N", 0.6667, 0.1667, 0.2466], ["N", 0.8333, 0.5, 0.2466], ["N", 0.0, 0.8333, 0.2466], ["N", 1.0, 0.3333, 0.2466], ["H", 0.3333, 1.0, 0.2694], ["H", 0.1667, 0.1667, 0.2694], ["H", 0.3333, 0.5, 0.2694], ["H", 0.5, 0.8333, 0.2694], ["H", 0.6667, 0.6667, 0.2694], ["H", 0.6667, 0.1667, 0.2694], ["H", 0.8333, 0.5, 0.2694], ["H", 0.0, 0.8333, 0.2694], ["H", 1.0, 0.3333, 0.2694], ["O", 0.8331, 0.5898, 0.7903], ["O", 0.2361, 0.9235, 0.8889], ["Hf", 0.2147, 0.4898, 0.6914], ["O", 0.0808, 0.6396, 0.9031], ["Hf", 0.7099, 0.4821, 0.7536], ["O", 0.1273, 0.17, 0.9017], ["O", 0.3304, 0.16, 0.9578], ["O", 0.1879, 0.835, 0.672], ["O", 0.5976, 0.2852, 0.7298], ["O", 0.9139, 0.532, 0.7378], ["O", 0.304, 0.4984, 0.9052], ["Hf", 0.9766, 0.1643, 0.6936], ["O", 0.3411, 0.2657, 0.7873], ["O", 0.6282, 0.3792, 0.8437], ["Hf", 0.1025, 0.9941, 0.8787], ["Hf", 0.0721, 0.4963, 0.7549], ["O", 0.0707, 0.1076, 0.7265], ["Hf", 0.7928, 0.8271, 0.9278], ["O", 0.6211, 0.3315, 0.7864], ["Er", 0.1581, 0.4862, 0.8221], ["O", 0.3423, 0.4376, 0.7128], ["O", 0.9825, 0.552, 0.8425], ["Er", 0.0186, 0.7687, 0.769], ["O", 0.9573, 0.4063, 0.7912], ["O", 0.5325, 0.1508, 0.9046], ["O", 0.3315, 0.1761, 0.6701], ["Er", 0.0063, 0.6406, 0.6945], ["O", 0.5669, 0.536, 0.767], ["O", 0.787, 0.2368, 0.8372], ["Er", 0.1191, 0.4859, 0.928], ["O", 0.1608, 0.6871, 0.7765], ["Er", 0.4882, 0.7347, 0.8542], ["Hf", 0.4806, 0.2034, 0.865], ["Er", 0.4864, 0.3526, 0.6982], ["O", 0.987, 0.0378, 0.8484], ["O", 0.9611, 0.9122, 0.7868], ["Er", 0.6244, 0.0421, 0.816], ["O", 0.8374, 0.6896, 0.9569], ["Hf", 0.0117, 0.7115, 0.9368], ["O", 0.4606, 0.8106, 0.8026], ["Hf", 0.8951, 0.0267, 0.7584], ["O", 0.0398, 0.4978, 0.6674], ["Hf", 0.7923, 0.7606, 0.699], ["O", 0.2305, 0.4702, 0.7743], ["O", 0.9985, 0.541, 0.9589], ["Er", 0.3752, 0.9254, 0.9246], ["O", 0.3382, 0.9634, 0.7281], ["O", 0.648, 0.3211, 0.6699], ["O", 0.6714, 0.336, 0.9582], ["Hf", 0.8132, 0.4179, 0.8197], ["Er", 0.5787, 0.7419, 0.7703], ["Er", 0.5191, 0.4571, 0.8128], ["O", 0.9906, 0.0038, 0.6719], ["O", 0.442, 0.3431, 0.8914], ["Er", 0.158, 0.0765, 0.8095], ["O", 0.8213, 0.1095, 0.7249], ["O", 0.2679, 0.685, 0.847], ["O", 0.532, 0.0201, 0.9584], ["Hf", 0.4671, 0.6583, 0.9299], ["O", 0.4646, 0.0594, 0.8384], ["O", 0.4845, 0.5048, 0.9571], ["Er", 0.3738, 0.8294, 0.6985], ["O", 0.9636, 0.9844, 0.9588], ["O", 0.6403, 0.8025, 0.9577], ["O", 0.7468, 0.958, 0.7895], ["Hf", 0.1306, 0.7308, 0.8619], ["O", 0.933, 0.2841, 0.9112], ["Er", 0.8903, 0.155, 0.8677], ["O", 0.0708, 0.86, 0.8417], ["O", 0.4424, 0.7953, 0.9026], ["O", 0.1825, 0.8426, 0.9574], ["Hf", 0.2266, 0.3027, 0.7515], ["Er", 0.8158, 0.8621, 0.8254], ["O", 0.683, 0.8009, 0.6702], ["O", 0.3506, 0.6573, 0.6673], ["O", 0.6804, 0.5617, 0.7125], ["Er", 0.1902, 0.0138, 0.7032], ["O", 0.0729, 0.3496, 0.724], ["Er", 0.7098, 0.1927, 0.9349], ["O", 0.2511, 0.9778, 0.7813], ["O", 0.9971, 0.811, 0.7209], ["O", 0.2756, 0.1648, 0.853], ["O", 0.3146, 0.6575, 0.9569], ["O", 0.8673, 0.6785, 0.6669], ["Hf", 0.9943, 0.1566, 0.9368], ["O", 0.6321, 0.701, 0.902], ["O", 0.5242, 0.003, 0.671], ["O", 0.5307, 0.0545, 0.7735], ["Hf", 0.2723, 0.3484, 0.8752], ["O", 0.6901, 0.9388, 0.8496], ["O", 0.6151, 0.6821, 0.8198], ["Hf", 0.4402, 0.1672, 0.764], ["O", 0.0946, 0.3281, 0.8547], ["O", 0.8384, 0.0085, 0.9086], ["Er", 0.6754, 0.1731, 0.6977], ["O", 0.8409, 0.155, 0.9632], ["O", 0.4517, 0.7929, 0.7408], ["Er", 0.489, 0.3287, 0.9368], ["O", 0.3341, 0.2084, 0.7311], ["O", 0.0666, 0.1821, 0.7807], ["O", 0.1386, 0.3105, 0.6665], ["O", 0.1347, 0.3335, 0.9585], ["O", 0.3638, 0.4858, 0.8405], ["O", 0.962, 0.8262, 0.9055], ["Hf", 0.3613, 0.8579, 0.7709], ["O", 0.8336, 0.1783, 0.6673], ["O", 0.7654, 0.8325, 0.7389], ["O", 0.1839, 0.6278, 0.7168]]}, "definitions": "The barrier for holes is the channel's valence edge less the insulator's, and that for electrons is the insulator's conduction edge less the channel's. By our own rule, the glass's valence edge passes over one filled level for every 20 anions, which in oxides usually puts it 0.2 to 0.7 eV under the highest, and with nitrogen can put it further. Its conduction edge passes over up to as many empty levels that are spread over fewer than ten atoms.", "notes_on_the_results": {"known_limit": "Against 12 measured cases on GaN and SiC, ten of this method's conduction edges were within about 0.8 eV, as often high as low. MgO's was about 3 eV too low, and that of an oxide of Al and Ti 1.5 eV too high. So a change in the barrier for electrons between insulators was no better than predicting none. Where our DFT code holds a lanthanide's 4f shell in the core, it uses pslibrary's PAW files with an added f projector. That projector was set by agreement with VASP, so a repeat in VASP isn't wholly independent. "}, "run_times": ["r²SCAN and HSE06 on the channel's crystal in our DFT code (4 atoms): 11 s on 16 vCPUs (Intel Xeon).", "melt, quench and vibrations of the glass with PET-MAD, 6 runs (99 atoms): 1,912 to 2,862 s each on 4 vCPUs (AMD EPYC).", "r²SCAN relaxation of the glass in our DFT code, 6 runs (99 atoms): 216 to 618 s each on 16 vCPUs (AMD EPYC, Intel Xeon).", "levels of the glass in our DFT code, once with HSE06 and twice with dielectric-dependent PBE0, 6 runs (99 atoms): 342 to 665 s each on 16 vCPUs (AMD EPYC, Intel Xeon).", "melt and quench of the insulator on the channel with PET-MAD, 10 runs (276 atoms): 792 to 3,692 s each on 16 vCPUs (AMD EPYC).", "r²SCAN relaxation of the stack in our DFT code, 10 runs (366 atoms): 374 to 838 s each on 16 vCPUs (AMD EPYC, Intel Xeon)."]}